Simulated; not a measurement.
{"formula": "Na2AlSi3O8(OH)", "space_group": "P-1", "property": "relaxed structure and formation energy", "method": {"name": "r²SCAN", "program": "dft", "known_error": "On oxides and halides in our tests, it missed measured formation enthalpies by 0.07 eV per atom and volumes by 1% on average. Its competing phases and elements may have used any of our builds. Put on one zero, their energies agreed within 0.13 meV per atom in nine of ten, but about one magnetic run in fifty ended in another state."}, "notes": ["A learned potential took the relaxation's first steps, and DFT finished it. No distortion of lower symmetry was looked for, except any that an order of spins or orbitals brings, so the crystal may be unstable against one.", "The hull is built from a list of measured and predicted phases of these elements, in the same method. Most of those were relaxed by a learned potential and then loosely by DFT, which in a few left the potential's cell as it was.", "A label such as Na1 counts that element's sites, in the structure's order.", "Our list of phases has no other structure of this formula, so none was compared.", "The gap in r²SCAN is typically 20 to 30% too narrow, by our tests."], "values": {"formation_energy_eV_per_atom": -2.748, "energy_above_hull_meV_per_atom": 0, "cohesive_energy_eV_per_atom": 5.73, "band_gap_eV": 5.39, "gap_is_direct": false, "least_direct_gap_eV": 5.43, "density_g_per_cm3": 2.53, "volume_Å3_per_atom": 12.42, "magnetic_order": "none", "dimensions_of_bonding": 3, "is_polar": false, "nearest_neighbours_Å": {"H–O": 1.04, "Si–O": 1.59, "Al–O": 1.74, "Na–O": 2.26}, "neighbours": {"Na1": "7 O (6 at 2.36 to 2.76 and 1 at 3.19 Å) and 2 Si at 3.17 and 3.18 Å [1 more O at 3.39 Å]", "Na2": "5 O at 2.26 to 2.53 Å", "Al": "4 O (2 at 1.74, 1 at 1.75 and 1 at 1.76 Å) [AlO₄ tetrahedron, angles 103 to 112°]", "H": "1 O at 1.04 Å, facing 1 O at 1.48 Å (O–H···O 176°)", "Si1, Si2 and Si3": "4 O at 1.59 to 1.66 Å [SiO₄ tetrahedron, angles 105 to 114°]", "O1": "1 H at 1.48 Å (bonded to another atom), 1 Si at 1.59 Å and 2 Na at 2.26 and 2.39 Å", "O2 and O9": "2 Si at 1.63 to 1.66 Å (127 to 139° apart) and 1 Na at 2.39 to 2.48 Å", "O3": "1 H at 1.04 Å, 1 Si at 1.64 Å and 2 Na at 2.36 and 2.68 Å", "O4": "1 Si at 1.63 Å, 1 Al at 1.75 Å (Si–O–Al 125°) and 2 Na at 2.38 and 3.19 Å", "O5": "2 Si at 1.61 and 1.64 Å (147° apart)", "O6": "1 Si at 1.60 Å, 1 Al at 1.76 Å (Si–O–Al 142°) and 2 Na at 2.40 and 2.76 Å", "O7 and O8": "1 Si at 1.60 to 1.61 Å, 1 Al at 1.74 Å (Si–O–Al 143 to 149°) and 1 Na at 2.50 to 2.53 Å"}, "shortest_distances_of_other_pairs_Å": {"Si–Si": 2.95, "Al–Si": 3.0, "Na–Al": 3.13, "Na–Na": 3.41}, "lowest_mixture_of_other_formulas": [{"formula": "Na2Al2Si3O10·2H2O", "space_group": "Fdd2", "share_of_atoms": 0.359, "formation_energy_eV_per_atom": -2.496, "structure_is_from": "the Materials Project"}, {"formula": "Na2Si2O5", "space_group": "P2_1/c", "share_of_atoms": 0.281, "formation_energy_eV_per_atom": -2.728, "structure_is_from": "the Materials Project"}, {"formula": "NaAlSi3O8", "space_group": "P-1", "share_of_atoms": 0.203, "formation_energy_eV_per_atom": -3.014, "structure_is_from": "the Materials Project"}, {"formula": "NaAlSi2O6", "space_group": "C2/c", "share_of_atoms": 0.156, "formation_energy_eV_per_atom": -3.007, "structure_is_from": "the Materials Project"}], "energy_above_that_mixture_meV_per_atom": -2}, "measured": ["Measured at an unlisted temperature: a = 7.199 Å, b = 7.256 Å, c = 8.683 Å, α = 80.25°, β = 79.36° and γ = 64.24° (Rossi et al., American Mineralogist 59, 335, 1974; COD 9000390). The relaxed volume is 0.5% smaller. In the measured cell, the relaxed fractional coordinates put every atom within 0.15 Å of its measured place.", "Measured: density 2.51 g/cm³ (ussingite).", "Measured: density 2.5 g/cm³ (ussingite).", "Measured: density 2.51 g/cm³ (ussingite, calculated from X-ray cell).", "Measured: volume 12.48 Å³/atom (diffraction)."], "structure": {"cell": {"a": 7.184, "b": 7.265, "c": 8.646, "alpha": 80.21, "beta": 79.17, "gamma": 64.34}, "sites": [["Na", "2i", 0.1151, 0.215, 0.0545], ["Na", "2i", 0.2615, 0.4132, 0.4429], ["Al", "2i", 0.4545, 0.8038, 0.8528], ["H", "2i", 0.0866, 0.4337, 0.7498], ["Si", "2i", 0.0823, 0.0941, 0.6939], ["Si", "2i", 0.3068, 0.9453, 0.3636], ["Si", "2i", 0.3934, 0.4021, 0.813], ["O", "2i", 0.0266, 0.331, 0.6472], ["O", "2i", 0.126, 0.9558, 0.269], ["O", "2i", 0.1397, 0.4997, 0.8195], ["O", "2i", 0.2018, 0.9977, 0.8502], ["O", "2i", 0.2309, 0.9543, 0.5504], ["O", "2i", 0.3649, 0.1334, 0.2869], ["O", "2i", 0.4567, 0.2371, 0.9653], ["O", "2i", 0.4771, 0.5764, 0.7958], ["O", "2i", 0.4942, 0.278, 0.6524]], "relaxed_in": "r²SCAN", "before_relaxation": {"source": "a measured one from the Crystallography Open Database", "space_group": "P-1", "cell": {"a": 7.199, "b": 7.256, "c": 8.683, "alpha": 80.25, "beta": 79.36, "gamma": 64.24}, "sites": [["Na", "2i", 0.1076, 0.2165, 0.0555], ["Na", "2i", 0.2658, 0.4128, 0.4421], ["Al", "2i", 0.4543, 0.8035, 0.8551], ["H", "2i", 0.095, 0.426, 0.765], ["Si", "2i", 0.0853, 0.0944, 0.6924], ["Si", "2i", 0.3065, 0.9472, 0.3626], ["Si", "2i", 0.3959, 0.4027, 0.8129], ["O", "2i", 0.0251, 0.333, 0.6515], ["O", "2i", 0.1182, 0.9587, 0.2768], ["O", "2i", 0.1443, 0.4977, 0.821], ["O", "2i", 0.203, 0.996, 0.8489], ["O", "2i", 0.2396, 0.9631, 0.5485], ["O", "2i", 0.3642, 0.1337, 0.2792], ["O", "2i", 0.4656, 0.2364, 0.9625], ["O", "2i", 0.4776, 0.5782, 0.7955], ["O", "2i", 0.4979, 0.2788, 0.6527]]}}, "notes_on_the_results": {"notes": ["Its formula gives only the ratio of its atoms. Judged by their distances, some form H2Si6O18 groups.", "Through its 7 O, Na1 shares edges with 2 Na, 1 Al and 3 Si, and corners with 1 Na, 2 Al and 2 Si. Through its 5 O, Na2 shares edges with 1 Na and 1 Al, and corners with 1 Na (Na–O–Na 114°) and 6 Si. Through its 4 O, Al shares edges with 2 Na, and corners with 2 Na and 4 Si. Through its 4 O, Si1 shares an edge with 1 Na, and corners with 3 Na, 1 Al and 2 Si (Si–O–Si 139 to 147°). Through its 4 O, Si2 shares an edge with 1 Na, and corners with 2 Na, 1 Al and 3 Si (Si–O–Si 127 to 147°). Through its 4 O, Si3 shares an edge with 1 Na, and corners with 3 Na, 2 Al and 1 Si (Si–O–Si 127°).", "The formation energy is relative to bcc Na, fcc Al, H₂ molecules, diamond Si and O₂ molecules.", "The relaxed crystal is itself among the listed phases, one from the Materials Project, and the Materials Project or the COD lists a sample in its space group.", "No moments survive from a start with parallel spins.", "The band gap is indirect, from a point near k = (0.33, 0.11, 0.08) to Γ. At their nearest, the two edges' k-points lie 0.29 Å⁻¹ apart. The least direct gap lies at Γ. Here k is in the reciprocal axes of the conventional cell."]}, "run_times": {"relaxation_and_ground_state": ["The learned potential PET-MAD, first guess at the structure, which DFT may not use (32 atoms): 15 s on 4 vCPUs (Intel Xeon).", "r²SCAN single point, 2 runs (32 atoms): 14 s (36 k-points, spin-polarised) and 16 s (120 k-points) on 16 vCPUs (AMD EPYC).", "r²SCAN relaxation (32 atoms, 36 k-points, 5 steps): 13 s on 16 vCPUs (AMD EPYC).", "r²SCAN single point with band energies, 2 runs (32 atoms, 36 k-points): 10 s (bands at 22 k-points) and 18 s (bands at 105 k-points) on 16 vCPUs (AMD EPYC).", "Together these used 20 vCPU-minutes."]}}